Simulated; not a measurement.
{"formula": "Ni15O28", "space_group": "P-1", "property": "effective masses", "method": {"name": "r²SCAN+U without spin–orbit coupling or phonons, as the bare bands' conductivity masses, averaged over each edge's carriers at 300 K", "program": "The DFT code and BoltzTraP2 26.3.1"}, "notes": ["A carrier's mass is the harmonic mean over directions.", "The distance to the next band is the least at one k-point, among the states within 0.1 eV of the edge.", "A density-of-states mass is that of one band with both spins which would hold as many carriers.", "The moments are held in their order, which a real crystal may have lost at 300 K. Another order, even of nearly the same energy, can halve or double a heavy mass.", "The calculated cell is nearly 28 copies of a smaller one. That folds the bands, so the next band can be the same one, brought from another wavevector.", "These masses can depend strongly on the U, and with the same U two codes differed by a quarter in one of our tests. Real carriers in such a crystal may hop as small polarons, which are left out.", "The remaining notes are on the crystal's structure and ground state.", "In our tests on oxides of divalent Mn or Ni, the gap in r²SCAN with a U was mostly too narrow, by up to 1.8 eV.", "r²SCAN+U can choose the wrong magnetic order, or give one to a crystal that really has none.", "With a U, an order of the d orbitals can distort a crystal far more than it really does."], "caution": "Some of these results are doubtful; see the notes after them.", "structure": {"cell": {"a": 8.083, "b": 9.728, "c": 12.803, "alpha": 95.6, "beta": 92.65, "gamma": 115.28}, "sites": [["Ni", "1a", 0, 0, 0], ["Ni", "1b", 0, 0, 0.5], ["Ni", "1c", 0, 0.5, 0], ["Ni", "1e", 0.5, 0.5, 0], ["Ni", "1f", 0.5, 0, 0.5], ["Ni", "1h", 0.5, 0.5, 0.5], ["Ni", "2i", 0.0712, 0.6451, 0.7153], ["Ni", "2i", 0.0721, 0.6445, 0.2172], ["Ni", "2i", 0.1405, 0.2827, 0.926], ["Ni", "2i", 0.1421, 0.2851, 0.429], ["Ni", "2i", 0.216, 0.9308, 0.6434], ["Ni", "2i", 0.2181, 0.9298, 0.1409], ["Ni", "2i", 0.2839, 0.5694, 0.3577], ["Ni", "2i", 0.2851, 0.5704, 0.8573], ["Ni", "2i", 0.3577, 0.2175, 0.5731], ["Ni", "2i", 0.359, 0.2154, 0.0682], ["Ni", "2i", 0.427, 0.8573, 0.7887], ["Ni", "2i", 0.4288, 0.8543, 0.2836], ["O", "2i", 0.0169, 0.0767, 0.8714], ["O", "2i", 0.0184, 0.0806, 0.3718], ["O", "2i", 0.0467, 0.5593, 0.8453], ["O", "2i", 0.0504, 0.562, 0.3432], ["O", "2i", 0.0918, 0.7169, 0.0864], ["O", "2i", 0.0941, 0.7231, 0.5877], ["O", "2i", 0.1209, 0.2058, 0.0548], ["O", "2i", 0.1251, 0.2076, 0.5573], ["O", "2i", 0.1612, 0.3625, 0.7971], ["O", "2i", 0.1653, 0.3661, 0.3011], ["O", "2i", 0.1908, 0.85, 0.7699], ["O", "2i", 0.1965, 0.8498, 0.2709], ["O", "2i", 0.2353, 0.0076, 0.013], ["O", "2i", 0.2374, 0.4868, 0.9833], ["O", "2i", 0.2593, 0.0126, 0.516], ["O", "2i", 0.2651, 0.4915, 0.4855], ["O", "2i", 0.3046, 0.6483, 0.2286], ["O", "2i", 0.3051, 0.6514, 0.7313], ["O", "2i", 0.3355, 0.1367, 0.7009], ["O", "2i", 0.3359, 0.1331, 0.1947], ["O", "2i", 0.3728, 0.2941, 0.9406], ["O", "2i", 0.3773, 0.2943, 0.4443], ["O", "2i", 0.4045, 0.7674, 0.9252], ["O", "2i", 0.4086, 0.7788, 0.4144], ["O", "2i", 0.4505, 0.9342, 0.1577], ["O", "2i", 0.4545, 0.9475, 0.6475], ["O", "2i", 0.4805, 0.4232, 0.6287], ["O", "2i", 0.4828, 0.4193, 0.1277]], "relaxed_in": "r²SCAN+U (U = 2.4 eV on Ni)", "starting_structure": "a guess, made by putting other elements into another crystal's structure, and relaxing or resizing it with learned potentials"}, "values": {"electron_mass_mₑ": 2.4, "electron_masses_by_direction_mₑ": {"at 5° from the normal to the bc plane": 1.9, "at 26° from b": 2.2, "at 26° from the normal to the ab plane": 3.9}, "electron_density_of_states_mass_mₑ": 2.1, "effective_density_of_conduction_states_at_300_K_per_cm3": 7.6e+19, "distance_to_the_next_conduction_band_of_its_spin_eV": 0.01, "distance_to_the_conduction_bottom_of_the_other_spin_eV": 0.04, "hole_mass_mₑ": 7.2, "hole_masses_by_direction_mₑ": {"at 6° from c": 3.1, "along a": 14, "at 5° from the normal to the ac plane": 42}, "hole_density_of_states_mass_mₑ": 3.9, "effective_density_of_valence_states_at_300_K_per_cm3": 1.9e+20, "distance_to_the_next_valence_band_of_its_spin_eV": 0.02, "distance_to_the_valence_top_of_the_other_spin_eV": 0.56}, "ground_state": {"method": "r²SCAN+U", "program": "dft", "energy_above_hull_meV_per_atom": 128, "magnetic_order": "ferrimagnetic", "kind_of_order_is_decided_in_this_method": false}, "notes_on_the_results": {"notes": ["The gap of these bands, 0.65 eV, is well under HSE06's, 1.96, but HSE06 can overstate the gaps of such compounds, so either may be the nearer.", "The remaining notes are on the crystal's structure and ground state.", "The crystal's relaxation began in space group P-1 with 43 atoms in the primitive cell, and didn't keep that symmetry.", "Against the structure on which the magnetic orders were first compared, the lowest one's relaxation strains the crystal by up to 1.1% and shifts atoms by up to 0.13 Å."], "on_the_method": {"known_error": "We have no test on magnets or on bands as narrow as its holes', whose masses depend strongly on the functional and the U, and whose real carriers often hop as small polarons."}}, "run_times": {"this_property": ["r²SCAN+U single point with band energies, 13 runs (86 atoms, 120 k-points, spin-polarised): from 38 min (bands at 38 k-points) to 1.7 h (bands at 108 k-points) on 32 vCPUs, summing to 13 h.", "BoltzTraP2, band interpolation and Boltzmann transport (86 atoms, 28 bands, 586 irreducible k-points): 47 s on 4 vCPUs (AMD EPYC).", "Together these used 409 vCPU-hours."]}}